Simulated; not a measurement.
{"formula": "La4Bi2O9", "space_group": "P1", "property": "effective masses", "method": {"name": "r²SCAN without spin–orbit coupling or phonons, as the bare bands' conductivity masses, averaged over each edge's carriers at 300 K", "program": "The DFT code and BoltzTraP2 26.3.1", "known_error": "We have no test on bands as narrow as its holes', whose masses depend strongly on the functional, and whose real carriers often hop as small polarons, while in our tests the electrons' masses of 12 semiconductors were 8% off HSE06's."}, "notes": ["A carrier's mass is the harmonic mean over directions.", "The distance to the next band is the least at one k-point, among the states within 0.1 eV of the edge.", "Spin–orbit coupling on its heavy atoms can change the masses markedly.", "Values are capped at 50 mₑ. A heavier mass is only rough, and the interpolation's noise can make it far too light.", "Coordinates of k are in the reciprocal axes of the conventional cell.", "The remaining notes are on the crystal's structure and ground state.", "With spin–orbit coupling a gap in r²SCAN is usually too narrow, so it needn't be nearer the real one than the gap without."], "caution": "The crystal's structure or ground state is in some doubt; see the notes after the results.", "structure": {"cell": {"a": 5.815, "b": 5.842, "c": 9.325, "alpha": 108.78, "beta": 93.94, "gamma": 92.45}, "sites": [["La", "1a", 0, 0, 0], ["La", "1a", 0.0092, 0.3597, 0.723], ["La", "1a", 0.0465, 0.6783, 0.3611], ["La", "1a", 0.5638, 0.4941, 0.0176], ["Bi", "1a", 0.4609, 0.8434, 0.7441], ["Bi", "1a", 0.6219, 0.0811, 0.3179], ["O", "1a", 0.1668, 0.598, 0.5796], ["O", "1a", 0.2702, 0.1703, 0.8591], ["O", "1a", 0.2928, 0.7077, 0.9003], ["O", "1a", 0.3832, 0.7468, 0.2599], ["O", "1a", 0.7608, 0.6578, 0.844], ["O", "1a", 0.7666, 0.1747, 0.8648], ["O", "1a", 0.8241, 0.8332, 0.1748], ["O", "1a", 0.837, 0.3302, 0.2028], ["O", "1a", 0.8519, 0.0498, 0.4926]], "relaxed_in": "r²SCAN", "starting_structure": "a calculated one from the Materials Project"}, "values": {"electron_mass_mₑ": 1.6, "electron_masses_by_direction_mₑ": {"at 21° from [1−10]": 1.1, "at 19° from [11−1]": 1.4, "at 10° from [011]": 4.2}, "electron_density_of_states_mass_mₑ": 2.3, "effective_density_of_conduction_states_at_300_K_per_cm3": 9e+19, "conduction_bottom_at": "near k = (0.01, −0.45, 0.63)", "distance_to_the_next_conduction_band_eV": 0.28, "hole_mass_mₑ": 4.0, "hole_masses_by_direction_mₑ": {"at 6° from [1−10]": 1.8, "at 5° from [110]": 5.2, "normal to the ab plane": "over 50"}, "hole_density_of_states_mass_mₑ": 5.6, "effective_density_of_valence_states_at_300_K_per_cm3": 3.4e+20, "valence_top_at": "zone-boundary point k = (0.5, −0.5, 0.5)", "distance_to_the_next_valence_band_eV": 0.22}, "ground_state": {"method": "r²SCAN", "program": "dft", "energy_above_hull_meV_per_atom": 96, "magnetic_order": "none"}, "notes_on_the_results": {"notes": ["Holes, whose edge lies at the zone-boundary point k = (0.5, −0.5, 0.5): 1.82 mₑ at 6° from [1−10], 5.16 at 5° from [110] and 140 normal to the ab plane, with a harmonic mean of 4.00. Their density-of-states mass, with all bands and valleys, is 5.64 mₑ. At the edge's own wavevector, the next band lies 0.27 eV lower. Among the states within 0.1 eV of the edge, that vertical distance falls to about 0.22 eV.", "The remaining notes are on the crystal's structure and ground state.", "The crystal's relaxation moved far from the starting structure.", "Without spin–orbit coupling, a wide gap in r²SCAN of an oxide of Bi is typically within about 10% of the measured edge of absorption."]}, "run_times": {"this_property": ["r²SCAN single point with band energies, 5 runs (15 atoms, 36 k-points): from 17 s (bands at 99 k-points) to 45 s (bands at 320 k-points) on 16 vCPUs (AMD EPYC), summing to 2.8 min.", "r²SCAN single point with band energies (15 atoms, 36 k-points, bands at 1 k-point): 17 s on 4 vCPUs (AMD EPYC).", "BoltzTraP2, band interpolation and Boltzmann transport (15 atoms, 4 bands, 558 irreducible k-points): 9 s on 4 vCPUs (AMD EPYC).", "Together these used 47 vCPU-minutes."]}}